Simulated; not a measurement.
{"formula": "Y2RuPt3Ga4", "space_group": "P-4m2", "property": "relaxed structure and formation energy", "method": {"name": "r²SCAN", "program": "our DFT code", "known_error": "On alloys and other crystals with few anions or none in our tests, it missed measured formation enthalpies by 0.05 eV per atom and volumes by 1.5% on average. Its competing phases and elements may have used any of our builds. Put on one zero, their energies agreed within 0.13 meV per atom in nine of ten, but about one magnetic run in fifty ended in another state."}, "notes": ["A learned potential took the relaxation's first steps, and DFT finished it. No distortion of lower symmetry was looked for, except any that an order of spins or orbitals brings, so the crystal may be unstable against one.", "The values with spin–orbit coupling rest on a further run, with no atom moved. All the others leave it out. In our tests on six compounds, our DFT code and VASP differed by 0.01 eV per atom on average in the coupling's effect on the formation energy.", "The hull is built from a list of measured and predicted phases of these elements, in the same method. Most of those were relaxed by a learned potential and then loosely by DFT, which in a few left the potential's cell as it was.", "In our tests the cohesive energies of 22 transition metals missed by 0.4 eV per atom on average, and a compound carries its elements' errors in proportion.", "The states at the Fermi level are averaged over about 0.1 eV.", "A label such as Pt1 counts that element's sites, in the structure's order.", "The formation energy is relative to hcp Y (ferromagnetic in r²SCAN, unlike the real metal; the moments lower that metal by about 40 meV per Y atom), hcp Ru, fcc Pt and α-Ga.", "Our list of phases has no other structure of this formula, so none was compared."], "values": {"formation_energy_eV_per_atom": -0.941, "energy_above_hull_meV_per_atom": 26, "cohesive_energy_eV_per_atom": 5.23, "band_gap_eV": 0.0, "states_at_fermi_level_per_eV_per_atom": 0.43, "unenhanced_sommerfeld_coefficient_mJ_per_K2_per_mol_of_atoms": 1.02, "density_g_per_cm3": 10.4, "volume_Å3_per_atom": 18.24, "magnetic_order": "none", "formation_energy_with_spin_orbit_eV_per_atom": -0.93, "band_gap_with_spin_orbit_eV": 0.0, "states_at_fermi_level_with_spin_orbit_per_eV_per_atom": 0.41, "dimensions_of_bonding": 3, "is_polar": false, "nearest_neighbours_Å": {"Pt–Ga": 2.44, "Ru–Ga": 2.48, "Y–Ru": 3.2}, "neighbours": {"Y": "2 Ru at 3.20 Å, 6 Pt (2 at 3.20 and 4 at 3.28 Å) and 8 Ga (4 at 3.21 and 4 at 3.41 Å)", "Ru": "4 Ga at 2.48 Å, 4 Pt at 3.01 Å and 4 Y at 3.20 Å [distorted cuboctahedron]", "Pt1": "4 Ga at 2.48 Å, 4 Ru at 3.01 Å and 4 Y at 3.20 Å [distorted cuboctahedron]", "Pt2": "5 Ga (1 at 2.44 and 4 at 2.51 Å) and 4 Y at 3.28 Å", "Ga1 and Ga2": "4 Pt at 2.51 Å, 4 Ga at 3.01 Å and 4 Y at 3.41 Å [distorted cuboctahedron]", "Ga3": "3 Pt (1 at 2.44 and 2 at 2.48 Å), 2 Ru at 2.48 Å and 4 Y at 3.21 Å"}, "lowest_mixture_of_other_formulas": [{"formula": "Y4Pt7Ga6", "space_group": "Im-3m", "share_of_atoms": 0.567, "formation_energy_eV_per_atom": -1.127, "structure_is_from": "our own calculations"}, {"formula": "RuGa2", "space_group": "Fddd", "share_of_atoms": 0.2, "formation_energy_eV_per_atom": -0.439, "structure_is_from": "the Materials Project"}, {"formula": "YPtGa", "space_group": "Pnma", "share_of_atoms": 0.2, "formation_energy_eV_per_atom": -1.203, "structure_is_from": "the Materials Project"}, {"formula": "Ru", "share_of_atoms": 0.033}], "energy_above_that_mixture_meV_per_atom": 26}, "structure": {"cell": {"a": 4.25, "c": 10.099}, "sites": [["Y", "2g", 0, 0.5, 0.2364], ["Ru", "1a", 0, 0, 0], ["Pt", "1b", 0.5, 0.5, 0], ["Pt", "2g", 0, 0.5, 0.6328], ["Ga", "1c", 0.5, 0.5, 0.5], ["Ga", "1d", 0, 0, 0.5], ["Ga", "2g", 0, 0.5, 0.8742]], "relaxed_in": "r²SCAN", "before_relaxation": {"source": "a calculated one from the Alexandria database", "space_group": "P-4m2", "cell": {"a": 4.278, "c": 10.208}, "sites": [["Y", "2g", 0, 0.5, 0.2358], ["Ru", "1a", 0, 0, 0], ["Pt", "1b", 0.5, 0.5, 0], ["Pt", "2g", 0, 0.5, 0.6332], ["Ga", "1c", 0.5, 0.5, 0.5], ["Ga", "1d", 0, 0, 0.5], ["Ga", "2g", 0, 0.5, 0.8738]]}}, "notes_on_the_results": {"notes": ["No lower state came from starting with parallel spins."]}, "run_times": {"relaxation_and_ground_state": ["The learned potential PET-MAD, first guess at the structure, which DFT may not use (10 atoms): 12 s on 4 vCPUs (AMD EPYC).", "Our DFT code, r²SCAN single point, 5 runs (10 atoms): from 13 s (192 k-points, light settings) to 24 s (486 k-points) on 4 vCPUs (AMD EPYC), summing to 1.7 min.", "Our DFT code, r²SCAN relaxation (10 atoms, 200 k-points, 6 steps): 40 s on 4 vCPUs (AMD EPYC).", "Our DFT code, r²SCAN single point with band energies (10 atoms, 256 k-points, bands at 126 k-points): 13 s on 16 vCPUs (AMD EPYC).", "Our DFT code, r²SCAN single point with density of states (10 atoms, 147 k-points, 1,176-point k-mesh for the density of states): 29 s on 4 vCPUs (AMD EPYC).", "Our DFT code, r²SCAN+SOC single point with density of states (10 atoms, 147 k-points, 1,176-point k-mesh for the density of states): 33 s on 16 vCPUs (AMD EPYC).", "Together these used 24 vCPU-minutes."]}}